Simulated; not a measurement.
{"formula": "NbCoSn", "space_group": "F-43m", "property": "Seebeck coefficient against doping and temperature", "of": {"carriers": "holes"}, "method": {"name": "Boltzmann equation at a constant relaxation time, on HSE06's bands with spin–orbit coupling, as our own script fitted them to its levels and r²SCAN's", "program": "The DFT code and BoltzTraP2 26.3.1", "known_error": "In our only tests with gaps over 1 eV in r²SCAN, on three oxides and TiCoSb, whose gaps reach 2.2 eV, it fell short of all 14 measured coefficients, typically by a third."}, "notes": ["BoltzTraP2 interpolated the bands from 217 k-points that symmetry leaves distinct, and misses further points near the edges by about 2 meV.", "In an intermetallic compound of a transition metal, HSE06 can make the gap far too wide.", "Each mass is that of one parabolic band with as many holes and the same conductivity or Seebeck coefficient.", "While one sign of carrier conducts, the coefficient depends on how the relaxation time changes with energy, and not on its length. The second set of values has scattering in proportion to the density of states, which in doped crystals missed measurements by more, nearly always falling short, and sometimes had the wrong sign.", "Doping only moves the Fermi level in the static crystal's bands, which is crude at 10²¹ per cm³. Phonon drag and polarons are left out, and whether the crystal can be so doped or so heated isn't calculated.", "The remaining notes are on the crystal's structure and ground state.", "In an intermetallic compound, boride, carbide or silicide of a transition metal, the gap in r²SCAN can be too wide as well as too narrow."], "caution": "Some of these results are doubtful; see the notes after them.", "values": {"net_doping_per_cm3": [1e+18, 1e+19, 1e+20, 1e+21], "seebeck_coefficient_microvolt_per_K": {"300 K": [688, 491, 305, 152], "600 K": [818, 620, 423, 235], "900 K": [852, 674, 477, 282]}, "seebeck_coefficient_with_scattering_by_density_of_states_microvolt_per_K": {"300 K": [545, 348, 166, 70], "600 K": [697, 499, 305, 141], "900 K": [697, 579, 383, 199]}, "conductivity_over_relaxation_time_1e18_per_ohm_m_s": {"300 K": [0.032, 0.32, 3.1, 28], "600 K": [0.027, 0.27, 2.6, 25], "900 K": [0.023, 0.22, 2.2, 22]}, "undoped_seebeck_coefficient_microvolt_per_K": {"900 K": -12}, "undoped_seebeck_coefficient_with_scattering_by_density_of_states_microvolt_per_K": {"900 K": -584}, "undoped_conductivity_over_relaxation_time_1e18_per_ohm_m_s": {"900 K": 0.0045}, "undoped_carriers_of_each_sign_per_cm3": {"900 K": 9.3e+16}, "fermi_level_below_the_valence_band_top_eV": {"300 K": [-0.12, -0.06, 0.0, 0.08], "600 K": [-0.33, -0.22, -0.1, 0.04], "900 K": [-0.57, -0.4, -0.22, -0.03]}, "conductivity_mass_in_electron_masses": {"300 K": [0.87, 0.87, 0.89, 0.99], "600 K": [1.1, 1.1, 1.1, 1.1], "900 K": [1.3, 1.3, 1.3, 1.3]}, "seebeck_mass_in_electron_masses": {"300 K": [4.5, 4.6, 4.9, 6.2], "600 K": [6.2, 6.2, 6.2, 6.5], "900 K": [6.3, 6.3, 6.3, 6.3]}, "highest_power_factor_over_relaxation_time_1e10_W_per_m_K2_s": {"300 K": 66, "600 K": 140, "900 K": 170}, "doping_at_that_power_factor_per_cm3": {"300 K": 1e+21, "600 K": 1e+21, "900 K": 1e+21}, "seebeck_coefficient_at_that_power_factor_microvolt_per_K": {"300 K": 152, "600 K": 235, "900 K": 282}, "gap_of_these_bands_eV": 1.41}, "structure": {"cell": {"a": 5.93}, "sites": [["Nb", "4a", 0, 0, 0], ["Co", "4c", 0.25, 0.25, 0.25], ["Sn", "4b", 0.5, 0.5, 0.5]], "relaxed_in": "r²SCAN", "starting_structure": "a calculated one from the Materials Project"}, "ground_state": {"method": "r²SCAN", "program": "dft", "energy_above_hull_meV_per_atom": 0, "magnetic_order": "none"}, "notes_on_the_results": {"notes": ["The bands are r²SCAN's, corrected by a fit to HSE06's own levels at 78 k-points. Near the edges the fit misses a point that is left out of it by about 8 meV, on average.", "The bands have a gap of 1.41 eV, against a gap of 1.14 eV in r²SCAN with spin–orbit coupling.", "Within 0.3 eV of their top, the valence bands have maxima at W (6 valleys, in one spin–orbit branch), at L (4 valleys, shared by 2 bands, 0.05 eV lower), at W (6 valleys, in one spin–orbit branch, 0.06 eV lower), at X (3 valleys, 0.13 eV lower) and further off at other points. Valleys with a barrier of under 15 meV between them count as one. Where the coupling parts the spins, a valley that is named for a point may lie beside it.", "The undoped crystal's own electrons and holes change the coefficient by 10 μV/K or more up to 10¹⁸ per cm³ at 900 K, and the second set's often at heavier doping and lower temperature too. Those values hang on the gap, and on giving electrons and holes the same relaxation time.", "The undoped values hang on the gap, and the coefficient above all on the assumption that electrons and holes have the same relaxation time. At 900 K they hold only for a perfect crystal, since a real one's defects can outnumber so few carriers. At 300 and 600 K the gap is too wide for the sums to give them.", "The highest power factor is sought among the dopings of 10¹⁷ to 10²¹ per cm³ that give the coefficient the carriers' own sign, and leave the Fermi level within 0.5 eV of the gap. At 300, 600 and 900 K it is still rising at one of those limits.", "The remaining notes are on the crystal's structure and ground state.", "Learned potentials relaxed some other structures of this formula and put them higher, and DFT didn't calculate them, so one may still be lower."]}, "run_times": {"this_property": ["r²SCAN+SOC single point with band energies, 6 runs (3 atoms, 6×6×6 k-mesh): from 9 s (bands at 35 k-points) to 34 s (bands at 148 k-points) on 4 vCPUs, summing to 84 s.", "Gaussian-process model of a hybrid's correction to the bands, 4 runs: 3 to 6 s each on 4 vCPUs (Intel Xeon), summing to 16 s.", "HSE06+SOC single point with band energies, 3 runs (3 atoms, 5×5×5 k-mesh, light settings): from 26 s to 34 s (both of those: bands at 20 k-points) on 16 vCPUs (AMD EPYC), summing to 87 s.", "BoltzTraP2, band interpolation and Boltzmann transport (3 atoms, 10 bands, 217 irreducible k-points): 24 s on 4 vCPUs (Intel Xeon).", "BoltzTraP2, band interpolation and search for valleys (3 atoms, 10 bands, 217 irreducible k-points): 12 s on 4 vCPUs (Intel Xeon).", "Together these used 32 vCPU-minutes."]}}